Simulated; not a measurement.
{"formula": "Pd", "space_group": "I4/mmm", "property": "Bader charges", "method": {"name": "r²SCAN, with Bader's analysis of the density", "program": "our DFT code", "known_error": "In our tests on over 100 crystals, our DFT code's and VASP's mean charges of an element differed by 0.01 e in the median, and by about 0.3 e at most, in perchlorates, where our DFT code's match a calculation with all the electrons."}, "notes": ["A Bader charge is not an oxidation state: in a salt it's usually smaller, and in an alloy it also counts how the atoms share the space.", "Our own script averages the atoms' charges, and gives any maximum of the density on a bond between two like atoms of a non-metal or metalloid to those atoms.", "Electrons between the atoms, as in an electride, count as an atom's unless the density has a maximum there."], "caution": "The crystal's structure or ground state is in some doubt; see the notes after the results.", "values": {"mean_charges_e": {"Pd": 0.0}, "mean_basin_volumes_Å3": {"Pd": 15.0}}, "structure": {"cell": {"a": 3.226, "c": 2.891}, "sites": [["Pd", "2a", 0, 0, 0]], "relaxed_in": "r²SCAN", "starting_structure": "a calculated one from the Alexandria database"}, "ground_state": {"method": "r²SCAN", "program": "our DFT code", "energy_above_hull_meV_per_atom": 50, "magnetic_order": "none"}, "notes_on_the_results": {"notes": ["The remaining notes are on the crystal's structure and ground state.", "Another structure of this formula, a measured one (COD 9008478) in space group Fm-3m, lies 49 meV per atom below the crystal."]}, "run_times": {"this_property": ["Our DFT code, r²SCAN single point with Bader charges (1 atom, 24×24×24 k-mesh): 8 s on 4 vCPUs (AMD EPYC)."]}}